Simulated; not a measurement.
{"formula": "C12H16Cl4N2Pd", "space_group": "C2/m", "property": "Bader charges", "method": {"name": "r²SCAN+rVV10, with Bader's analysis of the density", "program": "our DFT code", "known_error": "In our tests on over 100 crystals, our DFT code's and VASP's mean charges of an element differed by 0.01 e in the median, and by about 0.3 e at most, in perchlorates, where our DFT code's match a calculation with all the electrons."}, "notes": ["Sites are numbered by element in the order of the structure's list, and are given only where an element's atoms differ by 0.05 e or more.", "A Bader charge is not an oxidation state: in a salt it's usually smaller, and in an alloy it also counts how the atoms share the space.", "Our own script averages the atoms' charges, and gives any maximum of the density on a bond between two like atoms of a non-metal or metalloid to those atoms.", "The remaining notes are on the crystal's structure and ground state.", "In a crystal of molecules, the gap in r²SCAN+rVV10 was typically 35 to 45% narrower than by G₀W₀ in our tests."], "structure": {"cell": {"a": 10.299, "b": 11.233, "c": 7.251, "beta": 110.69}, "sites": [["N", "4i", 0.2056, 0, 0.6504], ["H", "4i", 0.1494, 0, 0.5014], ["H", "4i", 0.3455, 0, 0.3321], ["H", "8j", 0.0119, 0.4202, 0.6867], ["H", "8j", 0.1506, 0.3084, 0.9849], ["H", "8j", 0.2095, 0.1834, 0.6532], ["Pd", "2a", 0, 0, 0], ["C", "4i", 0.353, 0, 0.0464], ["C", "4i", 0.425, 0, 0.2637], ["C", "8j", 0.1831, 0.3932, 0.0578], ["C", "8j", 0.2418, 0.1046, 0.7433], ["Cl", "8j", 0.0745, 0.145, 0.2427]], "relaxed_in": "r²SCAN+rVV10", "starting_structure": "a measured one from the Crystallography Open Database"}, "values": {"mean_charges_e": {"N": -1.37, "H": 0.15, "Pd": 0.67, "C": 0.17, "Cl": -0.58}, "charges_of_unlike_sites_e": {"H1": 0.51, "H2": 0.07, "H3": 0.04, "H4": 0.12, "H5": 0.14, "C1": 0.0, "C2": -0.02, "C3": 0.03, "C4": 0.49}, "mean_basin_volumes_Å3": {"N": 13.4, "H": 5.9, "Pd": 18.5, "C": 9.8, "Cl": 31.0}}, "ground_state": {"method": "r²SCAN+rVV10", "program": "our DFT code", "energy_above_hull_meV_per_atom": 138, "magnetic_order": "none"}, "notes_on_the_results": {"notes": ["The basins leave out 3% of the cell, where the density is under 0.001 electrons per bohr³."]}, "run_times": {"this_property": ["Our DFT code, r²SCAN+rVV10 single point with Bader charges (35 atoms, 96 k-points): 15 s on 16 vCPUs (AMD EPYC)."]}}